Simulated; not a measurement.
{"formula": "YSc2PtAu2In3", "space_group": "Amm2", "property": "electric field gradients and quadrupole couplings", "method": {"name": "r²SCAN", "program": "dft", "known_error": "These runs use's own PAW data, which differ from the ground state's."}, "notes": ["The gradients are for atoms at rest. Vzz is the tensor's principal value of largest size. A coupling is the size of eQVzz/h, for the isotope's tabulated quadrupole moment Q (Stone, IAEA, INDC(NDS)-0833, 2021). A site's number counts its element's sites in the structure's order.", "Spin–orbit coupling is left out, which can move the gradients at and beside Pt, Au and In. In our tests it moved some heavy elements' by next to nothing, and Bi's in Bi₂Se₃ by over half.", "We haven't compared a gradient at Pt with measurement, so the known error doesn't cover it."], "caution": "Some of these results are doubtful; see the notes after them.", "structure": {"cell": {"a": 3.756, "b": 13.209, "c": 7.585}, "sites": [["Y", "2a", 0, 0, 0], ["Sc", "4d", 0, 0.1979, 0.4032], ["Pt", "2a", 0, 0, 0.5969], ["Au", "4e", 0.5, 0.1703, 0.1023], ["In", "2b", 0.5, 0, 0.3395], ["In", "4e", 0.5, 0.133, 0.7299]], "relaxed_in": "r²SCAN", "starting_structure": "a calculated one from the Open Quantum Materials Database"}, "values": {"sites": {"Y": {"Vzz_1e21_V_per_m2": -1.73, "asymmetry": 0.95}, "Sc": {"Vzz_1e21_V_per_m2": -0.9, "asymmetry": 0.27, "isotope": "45Sc", "quadrupole_coupling_size_MHz": 4.79, "highest_NQR_line_MHz": 1.02}, "Pt": {"Vzz_1e21_V_per_m2": 19.1, "asymmetry": 0.01}, "Au": {"Vzz_1e21_V_per_m2": 27.1, "asymmetry": 0.15, "Vzz_axis": "along a", "isotope": "197Au", "quadrupole_coupling_size_MHz": 358, "highest_NQR_line_MHz": 180}, "In1": {"Vzz_1e21_V_per_m2": 1.39, "asymmetry": 0.66, "isotope": "115In", "quadrupole_coupling_size_MHz": 26.0, "highest_NQR_line_MHz": 4.17}, "In2": {"Vzz_1e21_V_per_m2": -4.87, "asymmetry": 0.89, "isotope": "115In", "quadrupole_coupling_size_MHz": 91.0, "highest_NQR_line_MHz": 14.2}}}, "ground_state": {"method": "r²SCAN", "program": "dft", "energy_above_hull_meV_per_atom": 8, "magnetic_order": "none"}, "notes_on_the_results": {"notes": ["By Löwdin's projections in the DFT code, Au's d orbitals hold 9.56 electrons, and dxy + dx²−y² − (dxz + dyz)/2 − dz² is −0.03, with z along the axis of Vzz. These counts move charge from anions to cations, so they compare only between sites with like neighbours, and to about 0.03 electron. A positive imbalance makes Vzz more positive, but uneven p orbitals, which aren't counted, often outweigh it.", "The gradient at Pt is what is left of large parts that cancel.", "The gradient at Au is less sure than the known error says. Those of linear gold(I) were 11 to 38% too small, and those of square-planar gold(III) up to 1.9 mm/s off, most of all where the measured one is near zero.", "At Y, Sc, Pt, In1 and In2, a coarser mesh of k-points may change the gradient by up to a quarter, or by 0.04 × 10²¹ V/m² where it is small.", "Where the asymmetry is near 1, Vzz's sign and axis say little."]}, "run_times": {"this_property": ["r²SCAN single point with electric field gradients (9 atoms, 2,048 k-points): 3.1 min on 4 vCPUs (Intel Xeon).", "r²SCAN single point with electric field gradients on a coarser k-mesh as a check (9 atoms, 1,120 k-points): 2.8 min on 4 vCPUs (Intel Xeon).", "r²SCAN single point (9 atoms, 480 k-points): 58 s on 4 vCPUs (AMD EPYC).", "Together these used 28 vCPU-minutes."]}}